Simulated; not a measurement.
{"formula": "Ba2YAuO6", "space_group": "Fm-3m", "property": "spin–orbit splittings at the band edges", "method": {"name": "r²SCAN with spin–orbit coupling", "program": "dft", "known_error": "In our tests on 11 semiconductors with no atom heavier than tellurium, r²SCAN's split-off energies were typically 5% under the measured ones (in Carrier and Wei, arXiv:cond-mat/0403409), while its gaps are usually too narrow, and its spin splittings have had only one test against measurement (Sakano et al., arXiv:1205.3005)."}, "notes": ["The bands, and so the gap, were made self-consistent with spin–orbit coupling, with no atom moved.", "The crystal has an inversion, which with time reversal keeps every level twofold, so no band's spins are split.", "The remaining notes are on the crystal's structure and ground state.", "In our tests on compounds of Rh, Ir, Pd, Pt or Au with oxygen or a halogen, the gap in r²SCAN was typically 30 to 50% narrower than HSE06's, which may itself be too wide."], "values": {"r²SCAN_gap_without_the_coupling_eV": 2.14, "r²SCAN_gap_with_the_coupling_eV": 2.06, "valence_top_at": "X", "conduction_bottom_at": "Γ", "valence_spin_splitting_meV": 0, "valence_spin_splitting_coefficient_α_eV_Å": 0, "conduction_spin_splitting_meV": 0, "conduction_spin_splitting_coefficient_α_eV_Å": 0}, "structure": {"cell": {"a": 8.388}, "sites": [["Ba", "8c", 0.25, 0.25, 0.25], ["Y", "4a", 0, 0, 0], ["Au", "4b", 0.5, 0.5, 0.5], ["O", "24e", 0.2622, 0, 0]], "relaxed_in": "r²SCAN", "starting_structure": "a calculated one from the Open Quantum Materials Database"}, "ground_state": {"method": "r²SCAN", "program": "dft", "energy_above_hull_meV_per_atom": 0, "magnetic_order": "none"}, "notes_on_the_results": {"notes": ["Without the coupling, the valence edge at X has three levels within 138 meV. With it, the second pair of levels there lies 268 meV lower than the first, and the third 296 meV lower. The closest fit to one threefold level has a split-off energy of 265 meV, with the reverse of the coupling's sign in p orbitals. That doesn't count as a value, since the fit misses one of the levels by 39 meV.", "Without the coupling, the conduction edge isn't a threefold level that lies clear of the other bands, so it gets no split-off energy."]}, "run_times": {"this_property": ["r²SCAN+SOC single point with band energies (10 atoms, 4×4×4 k-mesh, with a search for the band edges over many further k-points): 7 s on 16 vCPUs (AMD EPYC)."]}}